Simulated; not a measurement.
{"formula": "Cs3PaTe4", "space_group": "Cmmm", "property": "relaxed structure and formation energy", "method": {"name": "r²SCAN+rVV10", "program": "dft", "known_error": "On compounds of Pa to Cm in our tests, with or without rVV10, it missed over 50 measured formation enthalpies by 0.07 to 0.08 eV per atom and 147 volumes by 2.2% on average. Its competing phases and elements may have used any of our builds. Put on one zero, their energies agreed within 0.13 meV per atom in nine of ten, but about one magnetic run in fifty ended in another state."}, "notes": ["A learned potential took the relaxation's first steps, and DFT finished it. No distortion of lower symmetry was looked for, except any that an order of spins or orbitals brings, so the crystal may be unstable against one.", "The values with spin–orbit coupling rest on a further run, with no atom moved. All the others leave it out. With Pa to Cm we haven't tested the coupling's effect on the formation energy against measurement, and it can differ much between functionals and between programs.", "The hull is built from a list of measured and predicted phases of these elements, in the same method. Most of those were relaxed by a learned potential and then loosely by DFT, which in a few left the potential's cell as it was.", "In our tests the cohesive energies of Th to Cm missed by up to 1 eV per atom.", "A label such as Cs1 counts that element's sites, in the structure's order.", "The formation energy is relative to bcc Cs, tetragonal Pa and trigonal Te.", "Few compounds of Pa have been made, so a missing competing phase is likelier than usual.", "Protactinium has no stable isotope, so this crystal is radioactive.", "Its two gaps alone don't show whether spin–orbit coupling has inverted the bands.", "Without spin–orbit coupling, a narrow gap in r²SCAN+rVV10 of a compound of Sb, Te, Hg or Tl can be too wide as well as too narrow.", "With spin–orbit coupling a gap in r²SCAN+rVV10 is usually too narrow, unless the bands are inverted, so it needn't be nearer the real one than the gap without."], "structure": {"cell": {"a": 10.778, "b": 14.625, "c": 4.716}, "sites": [["Cs", "2a", 0, 0, 0], ["Cs", "4f", 0.25, 0.25, 0.5], ["Pa", "2b", 0.5, 0, 0], ["Te", "4h", 0.3108, 0, 0.5], ["Te", "4i", 0, 0.3008, 0]], "relaxed_in": "r²SCAN+rVV10", "before_relaxation": {"source": "a calculated one from the Alexandria database", "space_group": "Cmmm", "cell": {"a": 10.745, "b": 15.014, "c": 4.811}, "sites": [["Cs", "2a", 0, 0, 0], ["Cs", "4f", 0.25, 0.25, 0.5], ["Pa", "2b", 0.5, 0, 0], ["Te", "4h", 0.3118, 0, 0.5], ["Te", "4i", 0, 0.3054, 0]]}}, "values": {"formation_energy_eV_per_atom": -1.2, "energy_above_hull_meV_per_atom": 49, "cohesive_energy_eV_per_atom": 3.6, "band_gap_eV": 0.8, "gap_is_direct": false, "least_direct_gap_eV": 0.95, "density_g_per_cm3": 5.09, "volume_Å3_per_atom": 46.46, "magnetic_order": "none", "formation_energy_with_spin_orbit_eV_per_atom": -1.21, "band_gap_with_spin_orbit_eV": 0.54, "least_direct_gap_with_spin_orbit_eV": 0.73, "dimensions_of_bonding": 3, "is_polar": false, "nearest_neighbours_Å": {"Pa–Te": 2.91, "Cs–Te": 3.66}, "neighbours": {"Cs1": "6 Te (4 at 4.10 and 2 at 4.40 Å) [CsTe₆ octahedron, angles 70 to 110°]", "Cs2": "6 Te (4 at 3.66 and 2 at 3.71 Å)", "Pa": "6 Te (2 at 2.91 and 4 at 3.12 Å) [PaTe₆ octahedron, angles 82 to 98°]", "Te1": "2 Pa at 3.12 Å (98° apart) and 4 Cs (2 at 3.71 and 2 at 4.10 Å)", "Te2": "1 Pa at 2.91 Å and 5 Cs (4 at 3.66 and 1 at 4.40 Å)"}, "lowest_mixture_of_other_formulas": [{"formula": "Cs2PaTe3", "space_group": "P2_1/c", "share_of_atoms": 0.75, "formation_energy_eV_per_atom": -1.298, "structure_is_by_analogy": true}, {"formula": "Cs2Te2", "space_group": "Pbam", "share_of_atoms": 0.25, "formation_energy_eV_per_atom": -1.103, "structure_is_from": "the Materials Project"}], "energy_above_that_mixture_meV_per_atom": 49}, "notes_on_the_results": {"notes": ["Through its 6 Te, Pa shares edges with 2 Pa. That count leaves out Cs.", "Another structure of this formula, one built by analogy with a form of Na₃PaTe₄, in space group P2/c, lies 46 meV per atom below the crystal. That structure has a formation energy of −1.246 eV per atom and 46.6 Å³ per atom, and is listed with 16 atoms in its primitive cell. On its own mesh of k-points, that structure's gap is 1.3 eV in r²SCAN+rVV10.", "The relaxed crystal is itself among the listed phases, one from Alexandria.", "No moments survive from a start with parallel spins.", "The band gap is indirect, from the zone-boundary point k = (0, 1, 0) to the zone-boundary point k = (0.5, 0.5, 0.5). The least direct gap lies at the zone-boundary point k = (0, 0, 0.5). Here k is in the reciprocal axes of the conventional cell."]}, "run_times": {"relaxation_and_ground_state": ["The learned potential PET-MAD, first guess at the structure, which DFT may not use (8 atoms): 12 s on 4 vCPUs (AMD EPYC).", "r²SCAN+rVV10 single point, 3 runs (8 atoms): from 16 s (40 k-points) to 26 s (128 k-points) on 4 vCPUs (Intel Xeon), summing to 60 s.", "r²SCAN+rVV10 relaxation, 2 runs (8 atoms): 10 s (120 k-points, 2 steps) and 20 s (64 k-points, 8 steps) on 16 vCPUs (Intel Xeon).", "r²SCAN+rVV10 single point with band energies (8 atoms, 72 k-points, bands at 86 k-points): 16 s on 16 vCPUs (Intel Xeon).", "r²SCAN+rVV10 single point with band energies, 2 runs (8 atoms, 72 k-points): 18 s (bands at 29 k-points) and 28 s (bands at 18 k-points) on 4 vCPUs (Intel Xeon).", "r²SCAN+rVV10+SOC single point with band energies, 2 runs (8 atoms, 40 k-points): 13 s (with a search for the band edges over many further k-points) and 14 s (bands at 11 k-points) on 16 vCPUs (Intel Xeon).", "Together these used 27 vCPU-minutes."]}}